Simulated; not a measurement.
{"formula": "CoRh2Ir", "space_group": "Cm", "property": "band gap", "method": {"name": "HSE06, without phonons or spin–orbit coupling", "program": "dft", "known_error": "In our tests HSE06 closed several narrow gaps, of up to 0.3 eV, and an optical one of 0.75 eV. A zero can also be false where the real crystal has a lower symmetry."}, "notes": ["The remaining notes are on the crystal's structure and ground state.", "r²SCAN puts the magnetic metals Cr, Fe and Co too low in energy beside many of their compounds, so one that has been made can seem unstable, most of all where that element is among its competing phases.", "r²SCAN can give a metal moments that are too large, or that the real one lacks, and can choose the wrong order."], "structure": {"cell": {"a": 8.777, "b": 2.672, "c": 4.608, "beta": 100.39}, "sites": [["Co", "2a", 0, 0, 0], ["Rh", "2a", 0.2514, 0, 0.7575], ["Rh", "2a", 0.4973, 0, 0.4962], ["Ir", "2a", 0.7467, 0, 0.25]], "relaxed_in": "r²SCAN", "starting_structure": "a calculated one from the Alexandria database"}, "values": {"band_gap_eV": 0.0}, "ground_state": {"method": "r²SCAN", "program": "dft", "energy_above_hull_meV_per_atom": 41, "band_gap_eV": 0.0, "band_gap_with_spin_orbit_eV": 0.0, "magnetic_order": "antiferromagnetic"}, "run_times": {"this_property": ["HSE06 single point with band energies (16 atoms, 72 k-points, bands at 12 k-points, spin-polarised): 3.2 min on 16 vCPUs (AMD EPYC).", "HSE06 single point (16 atoms, 72 k-points, spin-polarised): 2.4 min on 16 vCPUs (Intel Xeon).", "Together these used 89 vCPU-minutes."]}}